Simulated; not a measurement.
{"subject": "A step of wet etching: the Si–O bond of Si(OH)F₂–OSiH₃, attacked in water by HCl, with 3 further water molecules", "context": "The cluster is a free molecule that stands for one site of SiO₂, with no lattice to hold it. The etchant is met in hydrochloric acid and the SC-2 clean. Clusters and etchants are crossed systematically, so this needn't be a workable etch, and one step's rate isn't a film's etch rate.", "cluster_smiles": "O[Si:1](F)(F)[O:2][SiH3]", "etchant_smiles": "[ClH:3]", "numbered_atoms": "1 is the centre, 2 leaves it, and 3 or an atom like it attacks. Protons on N, O, S and halogens are free to move, so the names are of the starting forms.", "total_charge": 0, "method": {"search": "A learned potential (OrbMol-v2), with a correction for the solvent that we fitted to DFT, searched at random for the complexes, intermediates and saddles, with protons passing directly or by way of the other molecules. It kept only paths on which the named etchant breaks the named bond, though a water may bind the centre too, and which leave the cluster's other bonds whole. So an attack by another of the molecules, on another bond or on a capping group may be faster. Most of that search ran on a quicker network that we taught to copy the potential, which then refined the lowest. All structures are closed shells, so no path by way of radicals, or of the solid's own electrons and holes, was searched.", "structures_and_vibrations": "B3LYP-D4 in PySCF, in a C-PCM continuum of water with SMD's radii (but at least 2 Å for metals), then converged the lowest candidates, followed each saddle downhill to both its ends by relaxations in short steps, and gave the vibrations, by differences of its forces. Its basis is def2-SVP on H to F, and def2-TZVP on heavier atoms without the main groups' f functions, with diffuse functions on N, chalcogens and halogens. Every structure, vibration and energy here is from DFT or beyond. ", "energies": "Final energies are single points by PySCF, in the def2-TZVPD basis with density fitting, in SMD's continuum of water at 25 °C, with SMD18's radii for Br and I and at least 2 Å for each metal. Elements past Kr have def2's scalar-relativistic core potentials, and there is no other relativity, no spin–orbit coupling and no counterpoise correction. The second continuum is C-PCM, with 1.2 times the van der Waals radii (1.32 Å for H, and at least 2.4 Å for metals) and no surface tensions. The values in a vacuum are on the same structures. There most ions with two or more negative charges don't bind their last electrons, which only the basis holds in. CCSD(T) is a composite estimate of its basis limit in a vacuum, with ωB97M-V's solvation energy added: Hartree–Fock in quadruple zeta, MP2's correlation extrapolated from triple and quadruple zeta (both by PySCF), and Psi4's DLPNO-CCSD(T) less its local MP2 in triple zeta, with its normal cut-offs, but for a tight one on pairs and looser ones on triples. The bases are jun-cc-pV(n+d)Z for H, B to F and Al to Cl, cc-pwCVnZ for the d block, and aug-cc-pwCVnZ less its highest diffuse shell for the heavier p block, with core potentials from Cu on. The d block's outer cores and the heavier p block's d shells are correlated, and other cores are frozen. On 14 small reactions of ours, the local approximation was 0.014 eV (0.6% of their mean size) from canonical CCSD(T) on average, and at most 0.04 eV (3%), and bound every complex a little too weakly.", "charges_and_bond_orders": "Charges, Wiberg's bond orders (both in intrinsic atomic orbitals) and frontier levels are ωB97M-V's in SMD. Atoms are numbered by their lines in that point's own structure, and angles are in degrees.", "free_energies": "A free energy adds to each method's energy the zero-point and thermal terms of a rigid rotor and harmonic oscillator, with Grimme's free-rotor entropy for soft modes, at 1 mol/L. Each state is the lowest arrangement that was found for it, with no symmetry number or entropy of conformers, so values are for one bond. Changes of conformer and of hydrogen bonds, the moves of protons away from an intermediate's centre or within the reactants' and products' complexes, and a metal's uptake of water are all taken to be fast.", "barriers_and_rates": "The barrier is the largest rise in free energy along the path, from the separate reactants, their complex, or any intermediate that is reached before that rise's top. B3LYP-D4, with estimated thermal terms, judges which minima off the path are so reached. But where such a minimum seemed deep enough to raise the barrier, and its way in lay within about 30 kJ/mol of that top, ωB97M-V at 25 °C settles it for all methods. Every method's barrier is along the path that is lowest by ωB97M-V, which needn't be its own lowest. Rates are Eyring's, with no tunnelling or recrossing. The continuum is that of pure water at 25 °C at every temperature, which is a rough stand-in for a hot or concentrated bath, and its own entropy is counted in the energy. Bringing molecules together costs a gas's entropy here, so a barrier from the separate reactants probably grows too fast with temperature, by roughly 15 kJ/mol in 100 K, and these rates give no reliable activation energy."}, "known_errors": "These calculations missed their check against measurements, in every method. On 31 measured rates of molecules in water, ωB97M-V's barriers are 13 kJ/mol (17%) off on average, which is over a hundredfold in rate. It orders 49 of 53 clearly different pairs of molecules' rates rightly, but its differences are about as far off as the measured ones are large. Against 19 etch rates of Si, Ge and their compounds, each taken as one site's barrier, it's 27 kJ/mol (30%) off, and orders only 16 of 21 clear pairs rightly, so it doesn't predict selectivities. Its 22 activation energies are 30 kJ/mol (51%) too low on average. No molecule tested an oxidation, fluoride's attack on Si, or any bond of Si or Ge but Si–O, and nothing tested HfO₂, ZrO₂, a low-k film or any III–V compound but AlN. For Si–O bonds, ωB97M-V's barriers are 13 kJ/mol (19%) too high on average for four methylsiloxanes with H₃O⁺ and OH⁻, but 30 (30%) too low against six etch rates of silica. In our own tests, three new searches in place of the one, with an earlier and less thorough way of following them up, moved 102 barriers by 4 kJ/mol (6%) on average, 13 of them by over 10, and by at most 26. Converging and vibrating the structures again in a triple-zeta basis on every atom moved 21 smaller cases' barriers by 1.2 kJ/mol (1.4%) on average, and by at most 4. The forces leave out the grid's response. Adding it, on a finer grid, moved 34 structures' free energies by 0.3 kJ/mol on average (0.4% of a typical barrier), and by at most 3.", "separate_reactants": {"about": "The zero of every level is the cluster alone at 1 mol/L, and the etchant together with its waters at 1 mol/L, each in the continuum. That leaves out the coming together of Cl⁻ and H₃O⁺ from a dilute bath, whose free energy is +22 kJ/mol by ωB97M-V at 1 mol/L, from three waters round each.", "cluster": {"centre": "Si2", "centre's_charge": 2.09, "centre's_neighbours": [{"atoms": "Si2–O5", "group": "O(Si), which leaves", "length_ang": 1.585, "bond_order": 0.78, "charge": -1.02, "hydrogen_bonds_accepted": 0}, {"atoms": "Si2–O1", "group": "OH", "length_ang": 1.609, "bond_order": 0.79, "charge": -0.91, "hydrogen_bonds_accepted": 0, "angle_from_the_leaving_atom": 111}, {"atoms": "Si2–F3", "group": "F", "length_ang": 1.598, "bond_order": 0.64, "charge": -0.58, "hydrogen_bonds_accepted": 0, "angle_from_the_leaving_atom": 110}, {"atoms": "Si2–F4", "group": "F", "length_ang": 1.598, "bond_order": 0.64, "charge": -0.58, "hydrogen_bonds_accepted": 0, "angle_from_the_leaving_atom": 110}], "highest_filled_eV": -11.554, "lowest_empty_eV": 0.622, "imaginary_modes_counted_as_real_per_cm": ["61i"]}, "etchant_with_its_waters": {"molecules": "Cl⁻ + H₃O⁺ + 2 H₂O", "highest_filled_eV": -9.665}}, "mechanism": "associative: the centre takes a new group, and the bond breaks afterwards", "lowest_path_found": [{"point": "the reactants' complex", "molecules": "Si₂H₄O₂F₂ + Cl⁻ + H₃O⁺ + 2 H₂O", "free_energy_at_25_C_kJ_per_mol": {"ωB97M-V": 18.2, "PBE0-D3(BJ)": 14.7, "r²SCAN-D4": 14.4, "LC-ωPBE-D3(BJ)": 18.3, "CCSD(T)": 19.4, "ωB97M-V in C-PCM": 23.5}, "energy_without_thermal_terms_by_ωB97M-V_kJ_per_mol": -36.4, "centre": "Si2", "centre's_charge": 2.07, "centre's_neighbours": [{"atoms": "Si2–O5", "group": "O(Si), which leaves", "length_ang": 1.589, "bond_order": 0.78, "charge": -1.02, "hydrogen_bonds_accepted": 0}, {"atoms": "Si2–O1", "group": "OH", "length_ang": 1.599, "bond_order": 0.83, "charge": -0.92, "hydrogen_bonds_accepted": 0, "angle_from_the_leaving_atom": 117}, {"atoms": "Si2–F3", "group": "F", "length_ang": 1.596, "bond_order": 0.64, "charge": -0.58, "hydrogen_bonds_accepted": 0, "angle_from_the_leaving_atom": 110}, {"atoms": "Si2–F4", "group": "F", "length_ang": 1.609, "bond_order": 0.61, "charge": -0.57, "hydrogen_bonds_accepted": 1, "angle_from_the_leaving_atom": 107}]}, {"point": "saddle 1", "what": "Between the two ends of its descents, Si2–Cl7 forms.", "unstable_mode_per_cm": "65i", "that_mode_mostly_changes": ["Si2–Cl7"], "free_energy_at_25_C_kJ_per_mol": {"ωB97M-V": 49.2, "PBE0-D3(BJ)": 52.6, "r²SCAN-D4": 51.6, "LC-ωPBE-D3(BJ)": 51.6, "CCSD(T)": 56.2, "ωB97M-V in C-PCM": 54.0}, "energy_without_thermal_terms_by_ωB97M-V_kJ_per_mol": -11.0, "centre": "Si2", "centre's_charge": 1.94, "centre's_neighbours": [{"atoms": "Si2–O5", "group": "O(Si), which leaves", "length_ang": 1.631, "bond_order": 0.71, "charge": -1.01, "hydrogen_bonds_accepted": 1}, {"atoms": "Si2–O1", "group": "OH", "length_ang": 1.644, "bond_order": 0.73, "charge": -0.87, "hydrogen_bonds_accepted": 1, "angle_from_the_leaving_atom": 122}, {"atoms": "Si2–F3", "group": "F", "length_ang": 1.609, "bond_order": 0.63, "charge": -0.58, "hydrogen_bonds_accepted": 0, "angle_from_the_leaving_atom": 116}, {"atoms": "Si2–F4", "group": "F", "length_ang": 1.642, "bond_order": 0.56, "charge": -0.62, "hydrogen_bonds_accepted": 0, "angle_from_the_leaving_atom": 97}, {"atoms": "Si2–Cl7", "group": "Cl", "length_ang": 2.591, "bond_order": 0.35, "charge": -0.68, "hydrogen_bonds_accepted": 0, "angle_from_the_leaving_atom": 87}]}, {"point": "intermediate 1", "what": "an adduct", "molecules": "Si₂H₄O₂ClF₂⁻ + H₃O⁺ + 2 H₂O", "free_energy_at_25_C_kJ_per_mol": {"ωB97M-V": 46.7, "PBE0-D3(BJ)": 48.6, "r²SCAN-D4": 47.9, "LC-ωPBE-D3(BJ)": 46.5, "CCSD(T)": 54.3, "ωB97M-V in C-PCM": 54.9}, "energy_without_thermal_terms_by_ωB97M-V_kJ_per_mol": -11.5, "centre": "Si2", "centre's_charge": 1.9, "centre's_neighbours": [{"atoms": "Si2–O5", "group": "O(Si), which leaves", "length_ang": 1.624, "bond_order": 0.72, "charge": -1.02, "hydrogen_bonds_accepted": 0}, {"atoms": "Si2–O1", "group": "OH", "length_ang": 1.655, "bond_order": 0.72, "charge": -0.87, "hydrogen_bonds_accepted": 1, "angle_from_the_leaving_atom": 122}, {"atoms": "Si2–F3", "group": "F", "length_ang": 1.617, "bond_order": 0.62, "charge": -0.58, "hydrogen_bonds_accepted": 0, "angle_from_the_leaving_atom": 117}, {"atoms": "Si2–F4", "group": "F", "length_ang": 1.679, "bond_order": 0.51, "charge": -0.6, "hydrogen_bonds_accepted": 1, "angle_from_the_leaving_atom": 94}, {"atoms": "Si2–Cl7", "group": "Cl", "length_ang": 2.448, "bond_order": 0.45, "charge": -0.62, "hydrogen_bonds_accepted": 0, "angle_from_the_leaving_atom": 89}]}, {"point": "saddle 2", "what": "Between the two ends of its descents, Si2–O5 breaks and H16 moves from O8 to O5.", "unstable_mode_per_cm": "120i", "that_mode_mostly_changes": ["Si2–O5"], "free_energy_at_25_C_kJ_per_mol": {"ωB97M-V": 82.1, "PBE0-D3(BJ)": 89.3, "r²SCAN-D4": 89.0, "LC-ωPBE-D3(BJ)": 84.9, "CCSD(T)": 84.5, "ωB97M-V in C-PCM": 83.5}, "energy_without_thermal_terms_by_ωB97M-V_kJ_per_mol": 30.2, "centre": "Si2", "centre's_charge": 1.86, "centre's_neighbours": [{"atoms": "Si2–O5", "group": "OH(Si), which leaves", "length_ang": 2.298, "bond_order": 0.21, "charge": -0.88, "hydrogen_bonds_accepted": 0}, {"atoms": "Si2–O1", "group": "OH", "length_ang": 1.601, "bond_order": 0.83, "charge": -0.91, "hydrogen_bonds_accepted": 0, "angle_from_the_leaving_atom": 85}, {"atoms": "Si2–F3", "group": "F", "length_ang": 1.606, "bond_order": 0.61, "charge": -0.57, "hydrogen_bonds_accepted": 0, "angle_from_the_leaving_atom": 79}, {"atoms": "Si2–F4", "group": "F", "length_ang": 1.602, "bond_order": 0.62, "charge": -0.58, "hydrogen_bonds_accepted": 0, "angle_from_the_leaving_atom": 79}, {"atoms": "Si2–Cl7", "group": "Cl", "length_ang": 2.105, "bond_order": 0.8, "charge": -0.41, "hydrogen_bonds_accepted": 0, "angle_from_the_leaving_atom": 175}]}, {"point": "the products' complex", "molecules": "SiH₂O₂ClF₂⁻ + SiH₄O + H₃O⁺ + H₂O", "free_energy_at_25_C_kJ_per_mol": {"ωB97M-V": 55.7, "PBE0-D3(BJ)": 55.1, "r²SCAN-D4": 54.1, "LC-ωPBE-D3(BJ)": 55.1, "CCSD(T)": 61.1, "ωB97M-V in C-PCM": 60.6}, "energy_without_thermal_terms_by_ωB97M-V_kJ_per_mol": 1.1, "centre": "Si2", "centre's_charge": 1.9, "centre's_neighbours": [{"atoms": "Si2–O5", "group": "OH(Si), which leaves", "length_ang": 3.771, "bond_order": 0, "charge": -0.89, "hydrogen_bonds_accepted": 1}, {"atoms": "Si2–O1", "group": "OH", "length_ang": 1.665, "bond_order": 0.69, "charge": -0.85, "hydrogen_bonds_accepted": 1}, {"atoms": "Si2–F3", "group": "F", "length_ang": 1.657, "bond_order": 0.54, "charge": -0.63, "hydrogen_bonds_accepted": 0}, {"atoms": "Si2–F4", "group": "F", "length_ang": 1.619, "bond_order": 0.61, "charge": -0.59, "hydrogen_bonds_accepted": 0}, {"atoms": "Si2–Cl7", "group": "Cl", "length_ang": 2.395, "bond_order": 0.5, "charge": -0.61, "hydrogen_bonds_accepted": 0}, {"atoms": "Si2–O8", "group": "OH", "length_ang": 1.657, "bond_order": 0.71, "charge": -0.87, "hydrogen_bonds_accepted": 1}]}], "barrier": {"at_25_C_kJ_per_mol": {"ωB97M-V": 82.1, "PBE0-D3(BJ)": 89.3, "r²SCAN-D4": 89.0, "LC-ωPBE-D3(BJ)": 84.9, "CCSD(T)": 84.5, "ωB97M-V in C-PCM": 83.5}, "range_over_the_methods_kJ_per_mol": 7.2, "that_range_as_percent_of_ωB97M-V's_barrier": 9, "by_ωB97M-V_it_runs": "from the separate reactants to saddle 2", "its_parts_by_ωB97M-V_kJ_per_mol": {"energy_in_a_vacuum": -8.3, "the_continuum": 38.5, "zero_point_energy": 3.8, "thermal_enthalpy": 3.9, "minus_T_times_entropy": 44.1}, "the_same_rise_by_the_structures'_B3LYP-D4_kJ_per_mol": 92.5}, "rates": [{"celsius": 25, "barrier_by_ωB97M-V_kJ_per_mol": 82.1, "log10_of_the_rate_per_second_with_1_mol_per_L_of_etchant_with_its_parts_together": {"ωB97M-V": -1.6, "PBE0-D3(BJ)": -2.9, "r²SCAN-D4": -2.8, "LC-ωPBE-D3(BJ)": -2.1, "CCSD(T)": -2.0, "ωB97M-V in C-PCM": -1.8}}, {"celsius": 80, "barrier_by_ωB97M-V_kJ_per_mol": 90.6, "log10_of_the_rate_per_second_with_1_mol_per_L_of_etchant_with_its_parts_together": {"ωB97M-V": -0.5, "PBE0-D3(BJ)": -1.6, "r²SCAN-D4": -1.6, "LC-ωPBE-D3(BJ)": -1.0, "CCSD(T)": -0.9, "ωB97M-V in C-PCM": -0.7}}], "another_path": {"mechanism": "associative: the centre takes a new group, and the bond breaks afterwards", "points": ["the reactants' complex", "saddle 1", "intermediate 1", {"point": "saddle 3", "what": "Between the two ends of its descents, H19 moves from O9 to O5.", "unstable_mode_per_cm": "330i", "that_mode_mostly_changes": ["O9–H19", "O5–H19"], "free_energy_at_25_C_kJ_per_mol": {"ωB97M-V": 77.6, "PBE0-D3(BJ)": 79.3, "r²SCAN-D4": 79.1, "LC-ωPBE-D3(BJ)": 73.2, "CCSD(T)": 82.9, "ωB97M-V in C-PCM": 82.9}, "energy_without_thermal_terms_by_ωB97M-V_kJ_per_mol": 26.7, "centre": "Si2", "centre's_charge": 1.82, "centre's_neighbours": [{"atoms": "Si2–O5", "group": "OH(Si), which leaves", "length_ang": 1.856, "bond_order": 0.43, "charge": -0.9, "hydrogen_bonds_accepted": 0}, {"atoms": "Si2–O1", "group": "OH", "length_ang": 1.636, "bond_order": 0.77, "charge": -0.92, "hydrogen_bonds_accepted": 0, "angle_from_the_leaving_atom": 92}, {"atoms": "Si2–F3", "group": "F", "length_ang": 1.641, "bond_order": 0.57, "charge": -0.59, "hydrogen_bonds_accepted": 0, "angle_from_the_leaving_atom": 86}, {"atoms": "Si2–F4", "group": "F", "length_ang": 1.67, "bond_order": 0.54, "charge": -0.63, "hydrogen_bonds_accepted": 0, "angle_from_the_leaving_atom": 175}, {"atoms": "Si2–Cl7", "group": "Cl", "length_ang": 2.122, "bond_order": 0.78, "charge": -0.42, "hydrogen_bonds_accepted": 0, "angle_from_the_leaving_atom": 88}], "other_changing_bonds": [{"atoms": "O5–H19", "length_ang": 1.153, "bond_order": 0.47}, {"atoms": "O9–H19", "length_ang": 1.27, "bond_order": 0.36}]}, {"point": "intermediate 2", "what": "an adduct", "molecules": "Si₂H₅O₂ClF₂ + 3 H₂O", "free_energy_at_25_C_kJ_per_mol": {"ωB97M-V": 73.4, "PBE0-D3(BJ)": 79.3, "r²SCAN-D4": 78.6, "LC-ωPBE-D3(BJ)": 73.9, "CCSD(T)": 76.3, "ωB97M-V in C-PCM": 74.3}, "energy_without_thermal_terms_by_ωB97M-V_kJ_per_mol": 19.4, "centre": "Si2", "centre's_charge": 1.85, "centre's_neighbours": [{"atoms": "Si2–O5", "group": "OH(Si), which leaves", "length_ang": 1.889, "bond_order": 0.41, "charge": -0.86, "hydrogen_bonds_accepted": 0}, {"atoms": "Si2–O1", "group": "OH", "length_ang": 1.622, "bond_order": 0.8, "charge": -0.93, "hydrogen_bonds_accepted": 0, "angle_from_the_leaving_atom": 92}, {"atoms": "Si2–F3", "group": "F", "length_ang": 1.622, "bond_order": 0.6, "charge": -0.59, "hydrogen_bonds_accepted": 0, "angle_from_the_leaving_atom": 86}, {"atoms": "Si2–F4", "group": "F", "length_ang": 1.628, "bond_order": 0.58, "charge": -0.58, "hydrogen_bonds_accepted": 0, "angle_from_the_leaving_atom": 85}, {"atoms": "Si2–Cl7", "group": "Cl", "length_ang": 2.201, "bond_order": 0.69, "charge": -0.49, "hydrogen_bonds_accepted": 0, "angle_from_the_leaving_atom": 174}]}, {"point": "saddle 4", "what": "Between the two ends of its descents, Si2–O5 breaks.", "unstable_mode_per_cm": "132i", "that_mode_mostly_changes": ["Si2–O5"], "free_energy_at_25_C_kJ_per_mol": {"ωB97M-V": 82.7, "PBE0-D3(BJ)": 90.3, "r²SCAN-D4": 90.9, "LC-ωPBE-D3(BJ)": 84.7, "CCSD(T)": 84.5, "ωB97M-V in C-PCM": 83.2}, "energy_without_thermal_terms_by_ωB97M-V_kJ_per_mol": 29.9, "centre": "Si2", "centre's_charge": 1.84, "centre's_neighbours": [{"atoms": "Si2–O5", "group": "OH(Si), which leaves", "length_ang": 2.274, "bond_order": 0.21, "charge": -0.88, "hydrogen_bonds_accepted": 0}, {"atoms": "Si2–O1", "group": "OH", "length_ang": 1.605, "bond_order": 0.83, "charge": -0.92, "hydrogen_bonds_accepted": 0, "angle_from_the_leaving_atom": 85}, {"atoms": "Si2–F3", "group": "F", "length_ang": 1.607, "bond_order": 0.62, "charge": -0.58, "hydrogen_bonds_accepted": 0, "angle_from_the_leaving_atom": 79}, {"atoms": "Si2–F4", "group": "F", "length_ang": 1.632, "bond_order": 0.58, "charge": -0.61, "hydrogen_bonds_accepted": 0, "angle_from_the_leaving_atom": 175}, {"atoms": "Si2–Cl7", "group": "Cl", "length_ang": 2.072, "bond_order": 0.84, "charge": -0.36, "hydrogen_bonds_accepted": 0, "angle_from_the_leaving_atom": 84}]}, "the products' complex"], "barrier_at_25_C_kJ_per_mol": {"ωB97M-V": 82.7, "PBE0-D3(BJ)": 90.3, "r²SCAN-D4": 90.9, "LC-ωPBE-D3(BJ)": 84.7, "CCSD(T)": 84.5, "ωB97M-V in C-PCM": 83.2}}, "net_reaction": {"about": "That bond's reaction with the neutral reagent, between separate molecules in the continuum with no explicit water, each at 1 mol/L but for water, which is pure. Against eight measured equilibria, ωB97M-V's net reactions are 28 kJ/mol (109%) too favourable for the four in which HF replaces a borate's OH, and 6 (47%) off on average for the rest.", "smiles": "Cl + O[Si](F)(F)O[SiH3] >> O[SiH3] + O[Si](F)(F)Cl", "free_energy_at_25_C_kJ_per_mol": {"ωB97M-V": 25.8, "PBE0-D3(BJ)": 21.7, "r²SCAN-D4": 24.2, "LC-ωPBE-D3(BJ)": 26.5, "CCSD(T)": 28.7, "ωB97M-V in C-PCM": 32.4}, "energy_without_thermal_terms_by_ωB97M-V_kJ_per_mol": 28.0}, "other_saddles_or_held_points": {"about": "These are the structures' own B3LYP-D4 energies, with no thermal terms, above the reactants' complex. None is on the paths above.", "list": [{"between": ["intermediate 1", "an adduct"], "is_a_saddle": true, "energy_kJ_per_mol": 76.8, "changing_bonds_ang": ["Si–O 2.68"]}, {"between": ["the reactants' complex", "an adduct"], "is_a_saddle": true, "energy_kJ_per_mol": 82.4, "changing_bonds_ang": ["O–H 1.51", "Si–Cl 2.87", "Si–O 1.98", "O–H 1.07", "O–H 1.04", "O–H 1.42"]}, {"between": ["the reactants' complex", "an adduct"], "is_a_saddle": true, "energy_kJ_per_mol": 83.1, "changing_bonds_ang": ["Si–Cl 2.80", "Si–O 1.98", "O–H 1.08", "O–H 1.41"]}, {"between": ["an adduct", "an adduct"], "is_a_saddle": true, "energy_kJ_per_mol": 83.2, "changing_bonds_ang": ["O–H 1.21", "O–H 1.21"]}, {"between": ["the products' complex", "an adduct"], "is_a_saddle": true, "energy_kJ_per_mol": 88.9, "changing_bonds_ang": ["Si–O 2.73"]}]}, "starts_in_the_search": 8739, "series": ["Si–OSiH₃, with OH or F on the centre, in which what changes is the number of F groups on the centre", "Si(OH)F₂–OSiH₃ with each etchant"], "structures_ang": {"the separate cluster": ["O -1.799 0.250 1.042", "Si -0.204 0.268 1.256", "F 0.288 1.692 1.790", "F 0.234 -0.749 2.408", "O 0.548 -0.094 -0.092", "Si 0.784 -0.392 -1.704", "H -2.414 0.453 1.764", "H -0.520 -0.711 -2.328", "H 1.712 -1.537 -1.819", "H 1.371 0.819 -2.318"], "the reactants' complex": ["O -1.009 -2.002 0.431", "Si 0.589 -1.949 0.464", "F 1.094 -3.419 0.827", "F 1.112 -1.056 1.695", "O 1.319 -1.426 -0.847", "Si 1.558 -0.992 -2.426", "Cl -2.584 0.291 -0.736", "O 0.194 1.704 -0.860", "O -1.969 1.309 2.163", "O 0.457 1.741 1.634", "H -1.549 -1.261 0.032", "H 2.499 0.147 -2.457", "H 0.264 -0.632 -3.042", "H 2.147 -2.156 -3.128", "H -0.706 1.303 -0.953", "H 0.134 2.584 -1.267", "H 0.411 1.770 0.582", "H -2.099 0.582 2.794", "H -2.288 0.962 1.292", "H -0.534 1.563 1.933", "H 0.962 0.938 1.868"], "saddle 1": ["O -0.428 -2.016 -0.417", "Si 0.945 -1.190 -0.786", "F 2.009 -1.839 -1.805", "F 0.222 -0.227 -1.902", "O 1.509 0.002 0.174", "Si 2.595 0.267 1.415", "Cl 2.002 -2.856 0.895", "O -0.129 2.309 -0.065", "O -2.861 -0.823 -0.578", "O -2.545 1.591 -0.037", "H -0.306 -2.699 0.265", "H 2.069 -0.228 2.702", "H 3.916 -0.313 1.101", "H 2.713 1.743 1.479", "H 0.473 1.533 -0.080", "H -1.536 1.867 -0.053", "H 0.074 2.811 -0.871", "H -3.183 -0.933 -1.487", "H -1.993 -1.299 -0.541", "H -2.885 1.740 0.863", "H -2.661 0.560 -0.272"], "intermediate 1": ["O 1.592 0.033 1.597", "Si 0.032 -0.482 1.798", "F -0.375 -1.332 3.112", "F 0.317 -1.871 0.899", "O -1.179 0.036 0.847", "Si -2.167 1.309 0.492", "Cl -0.266 1.492 3.214", "O 2.551 0.386 -0.943", "O -0.577 -1.968 -1.688", "O 0.597 0.116 -2.478", "H 1.795 0.852 2.077", "H -3.158 1.533 1.568", "H -2.879 0.931 -0.753", "H -1.383 2.540 0.247", "H -1.544 -1.900 -1.731", "H 0.062 -0.730 -2.168", "H 2.263 0.212 -0.012", "H -0.359 -2.009 -0.732", "H 3.234 -0.275 -1.138", "H 1.425 0.237 -1.826", "H 0.019 0.893 -2.382"], "saddle 2": ["O 0.331 -1.370 -1.522", "Si -1.077 -0.740 -1.952", "F -2.439 -1.346 -1.355", "F -1.182 0.820 -2.302", "O -1.091 0.172 0.157", "Si -2.049 -0.282 1.441", "Cl -1.243 -1.500 -3.908", "O 0.280 2.378 0.221", "O 2.761 1.288 0.174", "O 1.755 -1.246 0.740", "H 0.735 -1.264 -0.620", "H -1.924 -1.746 1.615", "H -3.468 0.071 1.195", "H -1.566 0.424 2.652", "H 1.333 -1.271 1.614", "H -0.576 1.043 0.213", "H 0.187 2.868 1.053", "H 2.495 0.359 0.360", "H 3.137 1.269 -0.719", "H 2.381 -1.988 0.740", "H 1.222 2.062 0.204"], "the products' complex": ["O -0.178 -2.422 -0.643", "Si -1.528 -1.449 -0.667", "F -0.783 -0.347 -1.655", "F -2.687 -1.783 -1.748", "O -0.025 1.633 0.903", "Si -0.406 3.194 0.478", "Cl -2.582 -3.058 0.761", "O -1.835 -0.305 0.492", "O 2.372 0.511 0.546", "O 2.227 -1.503 -0.845", "H -2.282 -0.629 1.290", "H 0.829 3.983 0.682", "H -0.831 3.268 -0.942", "H -1.497 3.719 1.336", "H 2.282 -0.599 -0.223", "H 1.282 -1.879 -0.798", "H -0.715 0.929 0.777", "H 2.724 0.290 1.424", "H -0.246 -3.224 -0.100", "H 2.400 -1.256 -1.771", "H 1.477 0.927 0.701"], "saddle 3": ["O 0.736 1.696 0.664", "Si 1.438 1.358 -0.775", "F 2.898 0.612 -0.847", "F 2.180 2.852 -0.851", "O 0.724 -0.356 -0.800", "Si 1.560 -1.813 -0.639", "Cl 0.427 1.743 -2.600", "O -2.870 0.360 0.894", "O -1.650 -0.615 -1.203", "O -0.562 -0.078 2.320", "H 0.273 0.981 1.156", "H 2.426 -2.045 -1.814", "H 0.506 -2.849 -0.568", "H 2.351 -1.797 0.609", "H -3.030 1.315 0.838", "H -2.113 0.258 1.518", "H -2.176 -0.198 -0.446", "H -1.926 -0.169 -2.021", "H -0.408 -0.449 -0.998", "H -0.465 0.212 3.241", "H -0.319 -1.018 2.323"], "intermediate 2": ["O -0.107 0.932 -1.916", "Si -1.561 0.254 -1.675", "F -1.752 -1.354 -1.769", "F -2.823 1.144 -1.161", "O -1.215 -0.028 0.161", "Si -1.614 0.971 1.471", "Cl -2.191 0.501 -3.769", "O 0.175 -2.007 0.737", "O 1.571 1.375 0.108", "O 2.726 -1.090 0.669", "H 0.503 1.071 -1.137", "H -1.366 2.373 1.085", "H -0.731 0.544 2.575", "H -3.033 0.765 1.826", "H 0.058 -2.727 0.096", "H -0.621 -0.882 0.381", "H 1.134 -1.754 0.694", "H 2.263 1.997 -0.164", "H 2.047 0.541 0.325", "H 3.231 -1.190 1.493", "H 3.306 -1.436 -0.029"], "saddle 4": ["O -0.338 0.950 -2.107", "Si -1.807 0.318 -1.973", "F -1.997 -1.277 -1.925", "F -2.305 0.518 -3.514", "O -1.191 -0.137 0.168", "Si -1.293 0.749 1.579", "Cl -3.337 1.377 -1.062", "O 0.423 -2.170 0.124", "O 1.495 1.389 -0.259", "O 2.667 -0.830 0.945", "H 0.307 1.050 -1.347", "H -2.596 0.500 2.239", "H -1.169 2.188 1.266", "H -0.193 0.312 2.470", "H 1.275 -1.802 0.460", "H -0.584 -0.949 0.173", "H 0.179 -2.873 0.747", "H 2.203 1.915 -0.661", "H 1.948 0.619 0.153", "H 2.775 -0.737 1.906", "H 3.537 -1.109 0.617"]}, "run_times": ["search by a learned potential (OrbMol-v2) plus a model of solvation, 2 runs (11 to 21 atoms): 124 to 1,135 s each on 16 vCPUs (AMD EPYC).", "convergence of saddles, with the descents to their ends, by B3LYP-D4 in C-PCM water, in PySCF, 8 runs (21 atoms): 172 to 964 s each on 8 vCPUs (AMD EPYC, Intel Xeon).", "relaxation of the lowest candidates by B3LYP-D4 in C-PCM water, in PySCF, 4 runs (21 atoms): 301 to 375 s each on 8 vCPUs (AMD EPYC).", "vibrations by B3LYP-D4 in C-PCM water, in PySCF, 8 runs (21 atoms): 313 to 640 s each on 16 vCPUs (AMD EPYC, Intel Xeon).", "def2-TZVPD single points in PySCF, in four functionals in SMD water, and in ωB97M-V also in C-PCM and a vacuum, 16 runs (2 to 21 atoms): 9 to 704 s each on 4 vCPUs (AMD EPYC, Intel Xeon).", "search by a learned potential (OrbMol-v2) plus a model of solvation, 4 runs (2 to 10 atoms): 9 to 237 s each on 4 vCPUs (AMD EPYC, Intel Xeon).", "relaxation of the lowest candidates by B3LYP-D4 in C-PCM water, in PySCF, 5 runs (2 to 11 atoms): 16 to 324 s each on 4 vCPUs (AMD EPYC).", "vibrations by B3LYP-D4 in C-PCM water, in PySCF, 5 runs (2 to 11 atoms): 7 to 170 s each on 4 vCPUs (AMD EPYC, Intel Xeon)."]}